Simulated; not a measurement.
{"material": "perovskite LaYbO₃, stress-free", "wanted": "its permittivity, soft modes and gap, as a capacitor's dielectric", "series": ["perovskite LaMO₃, stress-free: M changes"], "method": "Plane-wave PAW DFT in VASP 6.6.1 (a patched build, r10), at 0 K and without spin, in a neutral periodic cell, La₄Yb₄O₁₂. It has a cutoff of 600 eV, mostly the GW potentials, a correction for Pulay stress, and 16 k-points, moved a quarter of a step off Γ. The 4f shell of Yb is held in the core. The learned potential PET-MAD searched for distortions from 34 shaken starts, and PBEsol relaxed its lowest minimum. Each functional relaxed the atoms and the lattice itself, and went on downhill wherever a vibration at Γ was unstable, alone or with a strain, whose stiffness was taken from the learned potential. So only distortions with this cell's period were tried. Force constants are by central differences: along all 57 directions in PBEsol, and along the soft and polar ones (12 in r²SCAN+rVV10 and 12 in the LDA) in the others, with PBEsol's between the rest. Optical permittivities and Born charges are by perturbation theory, which VASP doesn't have for meta-GGAs. So each permittivity that is labelled r²SCAN+rVV10 has that functional's structure and forces, but PBEsol's optical part and Born charges on that structure. For fields of 1 MV/cm, the atoms are relaxed at fixed strain under the field's forces on their zero-field Born charges, with the symmetry that the field leaves. Gaps are on a finer mesh through Γ. A hybrid's is for the r²SCAN+rVV10 structure, as PBEsol's gap there plus the hybrid's change from it on a coarse mesh. The dielectric-dependent hybrid is PBE0 with its share of exact exchange set to 1 over PBEsol's mean optical permittivity there.", "definitions": "Permittivities are relative and at fixed strain, for one domain with classical ions at 0 K, and have no part from moving walls, hopping defects or carriers. a, b and c are the conventional axes of the ideal perovskite structure, as this cell deforms them. Where it shears them, values along a, b and c are along the three perpendicular directions that lie nearest to them. A mean is a third of the trace. A numerical range is for every force constant being 0.1 eV/Å² stiffer or softer, and a permittivity is given as over a value where a direction that carries a dipole is too flat to resolve. The permittivity between two fields is the change in electric displacement over the change in field, each applied to the relaxed cell. An axis's soft mode is the lowest transverse vibration that gives at least a tenth of the ions' permittivity along it, or else the one that gives most. Where several give about a tenth, a slight change in the forces can change which that is. A negative frequency is an imaginary one. A polar distortion is one that allows a polarisation which the ions on their ideal sites wouldn't, and may be only a dopant's off-centring. Shifts are from the nearest ideal sites, less the anions' mean shift. Their polarisation has no part from the electrons, and includes that of the atoms that move around a dopant or vacancy, which isn't ferroelectricity. Space groups hold within 0.012 Å, and coordinations are Hoppe's effective ones. A cell's framework is the bonds of the cations on Yb's sites, up to 1.3 times each one's mean length. The cell counts as its phase while it keeps most of the ideal framework's bonds, gains few others, and keeps roughly its shape, so it may be tilted, distorted, or rebuilt around a dopant.", "known_errors": ["Against measurements, where the first method is judged by marks that were set beforehand. In these checks alone, a cell with any polar distortion counts as having a 1/ε of 0, since none of the measured crystals is ferroelectric.", "1/ε of zirconates, hafnates, scandates and like perovskites at room temperature, in r²SCAN+rVV10, PBEsol and the LDA: 22 values are off by a mean 10%, 13% and 11%, or with signs −2.5%, −8% and −2.3% (mark 20%). That passes.", "1/ε between undoped oxides or their axes, in r²SCAN+rVV10, PBEsol and the LDA: 20 changes are off by 23%, 24% and 26% of their mean size (mark 50%); the sign is right in 20, 20 and 20 of 20 (mark 80%). That passes. Scored again afterwards, with each polar cell's own permittivity: 20 changes are off by 24%, 26% and 26% of their mean size; the sign is right in 20, 19 and 20 of 20.", "The permittivity in a field has no check against measurements for such oxides.", "Undoped oxides' soft modes at room temperature, in r²SCAN+rVV10, PBEsol and the LDA: 11 values are off by a mean 17%, 27% and 15%, or with signs −14%, −27% and −9% (mark 15%). That misses.", "Undoped oxides' lattice constants at room temperature, in r²SCAN+rVV10, PBEsol and the LDA: 12 values are off by a mean 0.2%, 0.3% and 1.2%, or with signs −0.2%, −0.3% and −1.2% (mark 0.5%). That passes.", "Undoped oxides' optical permittivity, which for the first method is PBEsol's on its structure, in r²SCAN+rVV10, PBEsol and the LDA: 7 values are off by a mean 15%, 16% and 15%, or with signs 15%, 16% and 15% (mark 10%). That misses.", "Undoped oxides' gaps, mostly optical ones, in HSE06, the dielectric-dependent hybrid, r²SCAN+rVV10, PBEsol and the LDA: 18 values are off by a mean 8%, 6%, 29%, 42% and 40%, or with signs −2.6%, 3.0%, −29%, −42% and −40% (mark 10%); 11 changes are off by 38%, 20%, 38%, 48% and 43% of their mean size (mark 50%); the sign is right in 10, 11, 10, 9 and 10 of 11 (mark 80%). That passes.", "A ferroelectric cell's permittivity is that of one frozen domain. So a dopant or strain that makes it more polar can lower it here, and yet raise it at room temperature, by bringing the Curie point nearer. No such permittivity has a check against measurements.", "A finer k-mesh moved a soft mode's force constant by up to 0.1 eV/Å² in rutile, anatase and SrTiO₃, which is about 3% of a permittivity of 100, and 30% of one of 1,000. Equivalent axes can differ by as much. Four cases were repeated whole on finer meshes, which moved their gaps by under 1%.", "In the first 63 repeats in Quantum ESPRESSO, with other potentials, PBEsol's 1/ε differed by a median 3%. Soft crystals differed more: KTaO₃'s permittivity was about 330 here and 2,500 there, and BaO's 109 and 75.", "The learned potential slightly favours polar forms. Of the first 135 cells that were searched again from another seed, two ended lower, by 1 and 4 meV per formula unit. "], "static_permittivity_along_a_b_c": {"r²SCAN+rVV10": [27.9, 27.9, 34.7], "PBEsol": [29.1, 29.1, 39.6], "LDA": [27.5, 27.5, 37.3]}, "mean_static_permittivity": {"r²SCAN+rVV10": 30.1, "PBEsol": 32.6, "LDA": 30.8}, "principal_static_permittivities": {"r²SCAN+rVV10": [26.2, 29.5, 34.7], "PBEsol": [27.4, 30.9, 39.6], "LDA": [25.8, 29.3, 37.3]}, "optical_permittivity_along_a_b_c": {"PBEsol on the r²SCAN+rVV10 structure": [4.72, 4.72, 4.51], "PBEsol": [4.72, 4.72, 4.5], "LDA": [4.75, 4.75, 4.52]}, "along c (the most polarisable axis in PBEsol)": {"static_permittivity's_numerical_range": {"r²SCAN+rVV10": [32.7, 37.1], "PBEsol": [36.7, 43.4], "LDA": [34.8, 40.3]}, "permittivity_between_fields_of_±1_MV_per_cm": {"r²SCAN+rVV10": 34.5, "PBEsol": 39.7, "LDA": 37.1}, "polarisation_gained_in_each_field_uC_per_cm2": {"r²SCAN+rVV10": [2.96, 2.96], "PBEsol": [3.43, 3.43], "LDA": [3.2, 3.2]}, "energy_stored_in_each_field_J_per_cm3": {"r²SCAN+rVV10": [1.47, 1.47], "PBEsol": [1.71, 1.71], "LDA": [1.61, 1.61]}}, "soft_mode_along_a_b_c_per_cm": {"r²SCAN+rVV10": [129, 129, 87], "PBEsol": [126, 126, 80], "LDA": [130, 130, 85]}, "its_share_of_the_ions'_permittivity": {"r²SCAN+rVV10": [0.21, 0.21, 0.44], "PBEsol": [0.21, 0.21, 0.53], "LDA": [0.22, 0.22, 0.49]}, "the_cell's_lowest_and_highest_optical_vibration_per_cm": {"PBEsol": [75, 634]}, "gap_eV": {"r²SCAN+rVV10": 5.09, "PBEsol": 4.48, "LDA": 4.41, "HSE06": 6.54, "dielectric-dependent hybrid": 6.93}, "dielectric-dependent_hybrid's_share_of_exact_exchange": 0.215, "space_group": {"r²SCAN+rVV10": "Pnma", "PBEsol": "Pnma", "LDA": "Pnma"}, "a_b_c_A": {"r²SCAN+rVV10": [4.167, 4.167, 4.168], "PBEsol": [4.152, 4.152, 4.159], "LDA": [4.122, 4.122, 4.118]}, "angles_deg": {"r²SCAN+rVV10": [90.0, 90.0, 91.8], "PBEsol": [90.0, 90.0, 91.8], "LDA": [90.0, 90.0, 91.8]}, "volume_per_formula_unit_A3": {"r²SCAN+rVV10": 72.32, "PBEsol": 71.67, "LDA": 69.94}, "mean_polar_shift_of_Yb_along_a_b_c_A": {"r²SCAN+rVV10": [0.0, 0.0, 0.0], "PBEsol": [0.0, 0.0, 0.0], "LDA": [0.0, 0.0, 0.0]}, "mean_angle_at_the_anions_that_join_octahedra_deg": {"r²SCAN+rVV10": 142.2, "PBEsol": 141.5, "LDA": 141.7}, "what_explains_them_in_r²SCAN+rVV10": {"by_element": {"La": {"mean_bond_A": 2.479, "shortest_bond_A": 2.365, "coordination": 5.7, "largest_shift_A": 0.3, "mean_PBEsol_born_charge_along_a_b_c_e": [4.3, 4.3, 3.78]}, "Yb": {"mean_bond_A": 2.202, "shortest_bond_A": 2.189, "coordination": 6.0, "largest_shift_A": 0.0, "mean_PBEsol_born_charge_along_a_b_c_e": [3.88, 3.88, 3.82]}, "O": {"largest_shift_A": 0.75, "mean_PBEsol_born_charge_along_a_b_c_e": [-2.72, -2.72, -2.53]}}, "framework's_bonds": {"ideal": 24, "lost": 0, "new": 0}, "valence_edge": {"over_the_mean_potential_at_the_oxygen_cores_eV": 121.38, "elements'_shares": {"O": 0.81, "Yb": 0.14, "La": 0.05}}, "conduction_edge": {"over_the_mean_potential_at_the_oxygen_cores_eV": 126.47, "elements'_shares": {"La": 0.67, "Yb": 0.31}}}, "r²SCAN+rVV10_structure": {"cell_A": [[4.101, 4.101, 0.0], [4.231, -4.231, 0.0], [0.0, 0.0, -8.336]], "fractional_positions": {"La": "0.0140 0.9512 0.5000; 0.9860 0.0488 0.0000; 0.4860 0.4512 0.5000; 0.5140 0.5488 0.0000", "Yb": "0.0000 0.5000 0.7500; 0.0000 0.5000 0.2500; 0.5000 0.0000 0.7500; 0.5000 0.0000 0.2500", "O": "0.8809 0.5494 0.5000; 0.1191 0.4506 0.0000; 0.1947 0.1963 0.6869; 0.6191 0.0494 0.5000; 0.1947 0.1963 0.3131; 0.3809 0.9506 0.0000; 0.3053 0.6963 0.6869; 0.3053 0.6963 0.3131; 0.6947 0.3037 0.8131; 0.8053 0.8037 0.8131; 0.6947 0.3037 0.1869; 0.8053 0.8037 0.1869"}}, "run_times": ["a search with the learned potential PET-MAD, 3 runs (10 to 20 atoms): 30 to 202 s each on 16 vCPUs (AMD EPYC).", "PBEsol relaxation in VASP, 6 runs (10 to 20 atoms): 54 to 347 s each on 16 vCPUs (AMD EPYC, Intel Xeon).", "PBEsol forces on displaced atoms in VASP, 2 runs (20 atoms): 449 to 897 s each on 16 vCPUs (AMD EPYC).", "r²SCAN+rVV10 relaxation in VASP, 3 runs (10 to 20 atoms): 242 to 697 s each on 16 vCPUs (AMD EPYC, Intel Xeon).", "PBEsol permittivity and Born charges by perturbation theory in VASP, 2 runs (20 atoms): 669 to 811 s each on 16 vCPUs (AMD EPYC).", "r²SCAN+rVV10 forces on displaced atoms in VASP, 2 runs (20 atoms): 1,269 to 1,285 s each on 16 vCPUs (AMD EPYC).", "r²SCAN+rVV10 relaxation under constant forces in VASP (20 atoms): 881 s on 16 vCPUs (Intel Xeon).", "r²SCAN+rVV10 levels on a fine mesh in VASP (20 atoms): 410 s on 16 vCPUs (Intel Xeon).", "PBEsol relaxation under constant forces in VASP (20 atoms): 255 s on 16 vCPUs (AMD EPYC).", "PBEsol levels on a fine mesh in VASP, 4 runs (10 to 20 atoms): 69 to 231 s each on 16 vCPUs (AMD EPYC).", "LDA relaxation in VASP, 3 runs (10 to 20 atoms): 58 to 261 s each on 16 vCPUs (AMD EPYC, Intel Xeon).", "LDA forces on displaced atoms in VASP (20 atoms): 573 s on 16 vCPUs (AMD EPYC).", "LDA permittivity and Born charges by perturbation theory in VASP (20 atoms): 645 s on 16 vCPUs (AMD EPYC).", "LDA relaxation under constant forces in VASP (20 atoms): 246 s on 16 vCPUs (AMD EPYC).", "LDA levels on a fine mesh in VASP (20 atoms): 138 s on 16 vCPUs (Intel Xeon).", "HSE06 single point in VASP, 3 runs (10 to 20 atoms): 294 to 478 s each on 32 vCPUs (AMD EPYC).", "dielectric-dependent hybrid single point in VASP (20 atoms): 288 s on 32 vCPUs (AMD EPYC).", "a relaxation with the learned potential PET-MAD (20 atoms): 46 s on 8 vCPUs (AMD EPYC)."]}